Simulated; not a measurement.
{"property": "formation energy and charge levels of a defect in a 2D semiconductor or insulator", "host": "monolayer MoS₂ (2H) under 2% biaxial tension", "formula": "MoS2", "defect": "an adatom of H", "symbol": "H_ad", "series": ["Adatoms on monolayer MoS₂ under 2% biaxial tension, with what is put in changing", "H_ad in monolayer MoS₂, with the biaxial strain changing"], "method": "Plane-wave PAW DFT in our DFT code, on a free-standing monolayer that repeats only in its plane, with no symmetry and no vibrations. r²SCAN+rVV10 made 90 rough relaxations in a cell of 48 sites at one k-point, from different sites, remade bonds, random moves and net spins, and from the lowest neutral shapes among 120 relaxations in the learned potential PET-MAD and in another. r²SCAN+rVV10 relaxed the lowest few at each charge in the main cell of 108 sites at Γ, and HSE06, which has no dispersion here, relaxed the lowest few of those, and each charge's shape at the next. r²SCAN+rVV10 also tried HSE06's lowest. rev-vdW-DF2 relaxed only r²SCAN+rVV10's lowest, or failing that HSE06's. Each of these three functionals has its own lattice, which is strained and held. Forces were brought under 0.025 eV/Å. The charges from −2 to +2 were tried. The screened hybrid is a single point on HSE06's structure. It is r²SCAN with a share of exact exchange that follows the sheet's calculated screening, from 6% at short range to 100% at long range. Spin–orbit coupling is only in the values that name it, which are single points with any moment along the normal. Each listed charge's lowest state in the main cell was tested by our DFT code's search for lower electronic states. A charged cell is corrected to a lone defect by our own form of the dielectric-slab correction (after Komsa and others, Phys. Rev. X 4, 031044), with r²SCAN+rVV10's static polarisabilities and the far atoms' potentials.", "lab_check_and_known_error": "This kind missed its lab check for levels, sites and ionisation energies, and passed it for the type of doping. The levels were measured by tunnelling in Mo and W dichalcogenides on substrates, while these sheets are free, and are themselves uncertain by 0.1 to 0.35 eV. With spin–orbit shifts added, HSE06's one-electron levels missed 21 measured depths by 0.30 eV on average (14% of the gap, against a mark of 10%), mostly by being shallower, and ordered 87% of clearly different pairs rightly. Its charge transition levels missed 12 by 0.29 eV (15%), the screened hybrid's by 0.27 (14%), and both ordered only 55% rightly. HSE06 had the measured type of doping in 24 of 26 cases, and the site, shape or spin in 10 of 14, some of them measured on thicker crystals, and two hosts' ionisation energies missed by 3% on average. Before doubtful measurements were set aside those were 25 of 29, 10 of 15 and, for three hosts, 6%. No formation energy was checked against a measurement. In r²SCAN+rVV10, and mostly in Mo and W dichalcogenides, a cell about twice as large moved formation energies and levels by 0.02 eV on average (under 1% of the mean energy or gap), though a shallow carrier's can move by 0.2. In that functional VASP repeated 49 formation energies to 0.02 eV on average (0.7% of their mean size), and 99 levels to under 0.01 eV (0.3% of the gap). In 59 cases from across this kind, a search with three times the starts found an HSE06 state that was over 0.1 eV lower (4% of a typical gap) at 10 of 195 charges, by up to 0.85 eV, though at none in a Mo or W dichalcogenide.", "definitions": "A defect counts as named while its guests stay near their sites and no other atom leaves its own by most of a bond. Other defects of the same atoms, such as swaps, weren't searched in full. Charge transition levels are thermodynamic, between the lowest shapes and spins found at each charge, and include the weakly screened energy of charging a sheet in vacuum. Of the band gaps, only the screened hybrid's and G₀W₀'s have that energy too, so a level just beyond another method's edge (a negative depth) can be inside a free sheet's gap. The screened hybrid's depths can be a few tenths of an eV too large, as its gap is mostly wider than G₀W₀'s and lacks spin–orbit coupling. A substrate or a dielectric would narrow the gap, and make donors and acceptors shallower. A carrier spreads over the cell if its mean weight on the outer half of the atoms is over 60% of that on all. A charge that is only such a carrier isn't counted, and a method that doesn't hold a charge has no value for its levels. A defect that is positive at mid-gap acts as a donor, and one that is negative as an acceptor, while a neutral one may still be a deep trap. There two charges are given where a level lies within 0.1 eV, and a neutral defect's spread carrier counts as given up. The screening length is 2π times the in-plane polarisability. One-electron levels are Kohn–Sham eigenvalues above that method's valence band, aligned by the far atoms with no charge correction. They're among the ten bands on either side of the last filled one, less those that spread over the cell. Without spin or spin–orbit coupling each holds two electrons. HSE06's solid reservoirs have r²SCAN+rVV10's cells, which are scaled to its own minimum unless they hold layers, chains or molecules. In a limit that is rich in one of the host's elements, the monolayer sets the other's, and no further compound is considered. A method in which the monolayer is unstable against its elements has no such limits. Heights count from the bent sheet, and nearest atoms are in Å from the defect's middle, with z along the normal. Moments are Hirshfeld's. A small v is a vacancy.", "notes": ["At the charge +2, r²SCAN+rVV10 didn't hold a further hole at the defect.", "At the charge -2, r²SCAN+rVV10 didn't hold a further electron at the defect.", "In the screened hybrid the charge -1 is stable over less than 0.15 eV, which is within the method's error."], "host_values": {"lattice_constants_Å": {"HSE06": [3.213], "r²SCAN+rVV10": [3.236], "rev-vdW-DF2": [3.233]}, "bonds_in_HSE06_Å": {"Mo–S": [2.4]}, "band_gap_eV": {"HSE06": 1.75, "screened hybrid": 2.24, "r²SCAN+rVV10": 1.29, "rev-vdW-DF2": 1.31, "r²SCAN+rVV10 with spin–orbit coupling": 1.29}, "valence_band_from_the_vacuum_eV": {"HSE06": -6.28, "screened hybrid": -6.51, "r²SCAN+rVV10": -6.02, "rev-vdW-DF2": -6.06, "r²SCAN+rVV10 with spin–orbit coupling": -6.01}, "static_screening_length_in_r²SCAN+rVV10_Å": 43.9, "formation_energy_eV_per_formula_unit": {"HSE06": -2.88, "r²SCAN+rVV10": -2.74, "rev-vdW-DF2": -2.64}}, "formation_energy_when_neutral_eV": {"from H₂ gas": {"HSE06": 1.49, "r²SCAN+rVV10": 1.48, "rev-vdW-DF2": 1.56}}, "energy_released_as_the_free_neutral_atom_joins_the_sheet_eV": {"HSE06": 0.78, "r²SCAN+rVV10": 0.85, "rev-vdW-DF2": 0.87}, "charge_with_the_Fermi_level_at_mid_gap": {"HSE06": "+1", "screened hybrid": "+1", "r²SCAN+rVV10": "+1", "rev-vdW-DF2": "+1"}, "charges_stable_within_the_gap": {"HSE06": [1, 0], "screened hybrid": [1, 0, -1]}, "charge_transition_levels": [{"transition": "(+1/0)", "from_the_vacuum_eV": {"HSE06": -5.14, "screened hybrid": -5.17, "r²SCAN+rVV10": -5.18, "rev-vdW-DF2": -5.19, "r²SCAN+rVV10 with spin–orbit coupling": -5.18}, "above_the_valence_band_eV": {"HSE06": 1.14, "screened hybrid": 1.33, "r²SCAN+rVV10": 0.84, "rev-vdW-DF2": 0.87, "r²SCAN+rVV10 with spin–orbit coupling": 0.83}, "below_the_conduction_band_eV": {"HSE06": 0.61, "screened hybrid": 0.9, "r²SCAN+rVV10": 0.46, "rev-vdW-DF2": 0.44, "r²SCAN+rVV10 with spin–orbit coupling": 0.45}}, {"transition": "(0/-1)", "caution": "Some of these results are doubtful; see the notes after them.", "from_the_vacuum_eV": {"HSE06": -4.32, "screened hybrid": -4.33, "r²SCAN+rVV10": -4.39, "rev-vdW-DF2": -4.57, "r²SCAN+rVV10 with spin–orbit coupling": -4.39}, "above_the_valence_band_eV": {"HSE06": 1.96, "screened hybrid": 2.17, "r²SCAN+rVV10": 1.63, "rev-vdW-DF2": 1.49, "r²SCAN+rVV10 with spin–orbit coupling": 1.62}, "below_the_conduction_band_eV": {"HSE06": -0.21, "screened hybrid": 0.06, "r²SCAN+rVV10": -0.33, "rev-vdW-DF2": -0.18, "r²SCAN+rVV10 with spin–orbit coupling": -0.33}, "notes_on_the_results": {"caution": ["At the charge -1 the carrier is lower when spread over the cell in r²SCAN+rVV10, where a higher state that holds it is counted."]}}], "agreement_of_the_methods": "HSE06, r²SCAN+rVV10 and rev-vdW-DF2 agree on the sign of the formation energy from the elements, and span 0.08 eV, or 5% of the largest. HSE06, screened hybrid, r²SCAN+rVV10 and rev-vdW-DF2 agree on its charge at mid-gap. From the vacuum, the 4 functionals' (+1/0) levels span 0.05 eV, or 3% of HSE06's gap. From the vacuum, the 4 functionals' (0/-1) levels span 0.25 eV, or 14% of HSE06's gap.", "states": [{"charge": 1, "method": "HSE06", "net_spin_μB": 0, "structure": "One H lies 1.25 Å beyond the sheet's outer plane of atoms, in line with a site of S along the normal, with 1 S at 1.35 Å.", "Bader_charges_e": ["H +0.10"], "one_electron_levels_in_the_gap_eV": {"HSE06": [], "r²SCAN+rVV10 with spin–orbit coupling": []}, "charge_correction_eV": 0.78, "nearest_atoms": ["H 0.00 0.00 2.79", "S 0.00 0.00 1.44", "Mo 1.66 0.96 0.02", "Mo -1.66 0.96 0.02", "Mo 0.00 -1.92 0.02", "S 3.24 0.00 1.54", "S -1.62 2.81 1.54", "S 1.62 2.81 1.54", "S 1.62 -2.81 1.54", "S -3.25 0.00 1.54", "S -1.62 -2.81 1.54"]}, {"charge": 0, "method": "HSE06", "net_spin_μB": 1, "structure": "One H lies 1.12 Å beyond the sheet's outer plane of atoms, leaning from its nearest atom, with 1 S at 1.37 Å.", "largest_moments_μB": ["Mo 0.74", "S 0.10", "H 0.06"], "Bader_charges_e": ["H +0.03"], "one_electron_levels_in_the_gap_eV": {"HSE06": ["0.40: up, filled, 57% on Mo, 36% on S, 7% on H"], "r²SCAN+rVV10 with spin–orbit coupling": ["0.52: filled"]}, "nearest_atoms": ["H 0.00 0.00 2.69", "S 0.85 0.48 1.73", "S -2.27 0.55 1.56", "S -0.65 -2.26 1.56", "Mo -0.64 1.49 0.07", "Mo 0.97 -1.32 0.07", "S -0.62 3.37 1.56", "S 2.62 -2.23 1.56", "Mo -2.24 -1.30 0.02"], "next_states_found": [{"higher_by_eV": {"HSE06": 0.1}, "net_spin_μB": 1, "structure": "One H lies 1.23 Å beyond the sheet's outer plane of atoms, in line with a site of S along the normal, with 1 S at 1.35 Å."}]}, {"charge": -1, "method": "HSE06", "net_spin_μB": 0, "structure": "One H lies 1.09 Å beyond the sheet's outer plane of atoms, leaning from its nearest atom, with 1 S at 1.39 Å. Of the host's atoms, these have drawn apart: Mo–S from 2.40 to 2.93 Å.", "Bader_charges_e": ["H -0.04"], "one_electron_levels_in_the_gap_eV": {"HSE06": ["1.11: filled, 62% on Mo, 32% on S, 6% on H"], "r²SCAN+rVV10 with spin–orbit coupling": ["1.07 (×2): filled"]}, "charge_correction_eV": 0.72, "nearest_atoms": ["H 0.00 0.00 2.67", "S 0.96 0.55 1.83", "S -2.11 0.65 1.57", "S -0.49 -2.16 1.57", "Mo -0.46 1.56 0.10", "Mo 1.13 -1.19 0.10", "Mo -2.08 -1.21 0.03", "S -0.43 3.47 1.56", "S 2.80 -2.11 1.56"]}], "lowest_neutral_shapes_of_the_search": [{"method": "r²SCAN+rVV10, roughly, in the small cell", "above_the_lowest_eV": 0.0, "net_spin_μB": 1, "structure": "One H lies 1.12 Å beyond the sheet's outer plane of atoms, leaning from its nearest atom, with 1 S at 1.38 Å."}, {"method": "r²SCAN+rVV10, roughly, in the small cell", "above_the_lowest_eV": 0.11, "net_spin_μB": 1, "structure": "One H lies 1.23 Å beyond the sheet's outer plane of atoms, in line with a site of S along the normal, with 1 S at 1.36 Å."}, {"method": "r²SCAN+rVV10, roughly, in the small cell", "above_the_lowest_eV": 0.28, "net_spin_μB": 1, "structure": "One H lies 0.46 Å beyond the sheet's outer plane of atoms, leaning from its nearest atom, with 1 S at 1.36 Å. Of the host's atoms, these have drawn apart: Mo–S from 2.42 to 3.05 Å."}], "run_times": ["r²SCAN+rVV10 single point in our DFT code (48 atoms): 21 s on 4 vCPUs (Intel Xeon).", "r²SCAN+rVV10 rough relaxations of the search, up to eight in turn, in our DFT code, 16 runs (49 atoms): 73 to 4,511 s each on 4 vCPUs (AMD EPYC, Intel Xeon).", "relaxations with a learned potential, and not DFT (49 atoms): 7 s on one shared H100.", "relaxations with the learned potential PET-MAD, and not DFT (49 atoms): 106 s on 16 vCPUs (AMD EPYC).", "r²SCAN+rVV10 single point in our DFT code, 5 runs (108 to 109 atoms): 31 to 96 s each on 16 vCPUs (AMD EPYC, Intel Xeon).", "r²SCAN+rVV10 relaxation in our DFT code, 10 runs (109 atoms): 83 to 485 s each on 16 vCPUs (AMD EPYC, AMD EPYC 9755, Intel Xeon).", "HSE06 single point in our DFT code (108 atoms): 224 s on 16 vCPUs (Intel Xeon).", "HSE06 relaxation in our DFT code, 4 runs (109 atoms): 133 to 821 s each on 16 vCPUs (AMD EPYC, AMD EPYC 9755, Intel Xeon).", "HSE06 relaxation in our DFT code, 3 runs (109 atoms): 14 to 22 s each on one H100.", "HSE06 search for a lower electronic state in our DFT code, 4 runs (109 atoms): 44 to 72 s each on one H100.", "r²SCAN+rVV10 search for a lower electronic state in our DFT code, 4 runs (109 atoms): 159 to 376 s each on 16 vCPUs (AMD EPYC).", "screened hybrid single point in our DFT code (108 atoms): 23 s on one H100.", "screened hybrid single point with a search for a lower electronic state in our DFT code, 3 runs (109 atoms): 43 to 104 s each on one H100.", "rev-vdW-DF2 single point in our DFT code (108 atoms): 35 s on 16 vCPUs (AMD EPYC).", "rev-vdW-DF2 relaxation with a search for a lower electronic state in our DFT code, 3 runs (109 atoms): 82 to 399 s each on 16 vCPUs (AMD EPYC, Intel Xeon).", "r²SCAN+rVV10 spin–orbit single point in our DFT code (108 atoms): 21 s on one H100.", "r²SCAN+rVV10 spin–orbit single point with a search for a lower electronic state in our DFT code, 3 runs (109 atoms): 17 to 36 s each on one H100."]}